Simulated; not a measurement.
{"formula": "Y5Al", "space_group": "P4/mmm", "property": "surface energy and work function", "of": {"face": "(1 0 1)", "terminations": ["Y, with Y at 0.96 Å beneath it as cut", "Y, with YAl at 1.12 Å beneath it as cut"]}, "method": {"name": "r²SCAN on a slab", "program": "dft", "known_error": "In our r²SCAN tests on four faces of Fe and Ni, work functions were 0.25 to 1.0 eV too low, and Fe's mean surface energy matched measurement; other magnets' are untested."}, "notes": ["The slab was started in the crystal's magnetic order, and no other was tried at the face.", "The surface stress is rough: in our test on one face of a metal, it went from 0.8 to 1.9 N/m with the mesh and the thickness.", "The moments are sizes, for each element's outermost atoms, however deep those lie. Each is within a sphere whose radius is about 0.4 of its atom's shortest bond, so a change in that bond at the face changes the value by that alone.", "The cut parts a slightly buckled plane of atoms, and a face that ends in the whole plane can have very different values.", "The cut breaks 25.4 Y–Y (3.54 to 3.69 Å) and 7.8 Y–Al (3.17 Å) bonds per nm², for the two new faces together.", "The slab's two sides differ, so its energy and stress are their means, and any pair of numbers is in the order of the terminations.", "The slab is bare and stoichiometric. A learned potential (PET-OMat) chose its cut and starting positions, from which r²SCAN relaxed it, with its middle held. A reconstruction may have been missed, and no other thickness was tried.", "The remaining notes are on the crystal's structure and ground state.", "r²SCAN can give a metal moments that are too large, or that the real one lacks, and can choose the wrong order."], "values": {"mean_surface_energy_J_per_m2": 1.14, "work_function_eV": [3.19, 3.34], "mean_tensile_surface_stress_averaged_over_directions_N_per_m": 0.7, "outer_atoms_move_out_from_slab_middle_A": [{"Y": -0.2}, {"Y": -0.13}], "moment_within_spheres_of_topmost_atoms_μB": [{"Y": 0.18}, {"Y": 0.16}], "their_moment_within_spheres_in_the_crystal_μB": [{"Y": 0.27}, {"Y": 0.13}]}, "structure": {"cell": {"a": 3.691, "c": 13.343}, "sites": [["Y", "1a", 0, 0, 0], ["Y", "2g", 0, 0, 0.3657], ["Y", "2h", 0.5, 0.5, 0.1863], ["Al", "1d", 0.5, 0.5, 0.5]], "relaxed_in": "r²SCAN", "starting_structure": "a calculated one from the Alexandria database", "slab": {"atoms": 48, "thickness_A": 14.2, "surface_cell": {"a": 3.69, "b": 27.69, "gamma": 90.0}}}, "ground_state": {"method": "r²SCAN", "program": "dft", "energy_above_hull_meV_per_atom": 49, "magnetic_order": "antiferromagnetic"}, "notes_on_the_results": {"notes": ["Another cut of this face gives 1.1 J/m², as the mean of its two sides.", "Another cut of this face gives 1.17 J/m²."]}, "run_times": {"this_property": ["The learned potential PET-OMat, first guess at the structure, which DFT may not use (12 atoms): 10 s on 4 vCPUs (AMD EPYC).", "The learned potential PET-OMat, screening and relaxations of candidate slabs, 4 runs: from 34 s (at most 144 atoms, 1 face) to 4.3 min (at most 96 atoms, 13 faces) on 16 vCPUs, summing to 7.3 min.", "r²SCAN relaxation in a fixed cell, 9 runs (spin-polarised, cell with vacuum): from 47 s (12 atoms, 100 k-points, 4 steps) to 18 min (36 atoms, 20 k-points, 5 steps) on 16 vCPUs, summing to 64 min.", "r²SCAN single point, 10 runs (spin-polarised): from 27 s (12 atoms, 675 k-points) to 9.1 min (48 atoms, 30 k-points, cell with vacuum) on 16 vCPUs, summing to 46 min.", "Together these used 31 vCPU-hours.", "These runs were for 7 cuts of its faces together."]}}